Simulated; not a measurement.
{"material": "amorphous SiO₂/largely crystalline HfO₂ with an oxide layer of 50% Dy and 50% La", "family": "dipole layers between amorphous silica and largely crystalline hafnia", "design": {"dopant": "La", "codopant": "Dy", "share": 50}, "added_cations_1e14_per_cm2": {"Dy": 3.63, "La": 3.63}, "method": "Learned potentials made this structure. NEP89 quenched the two films, and PET-MAD relaxed them, and then, with every mass set to 25 u, melted the middle of the stack at 5000 K, held it at 3200 K for 4.5 ps, cooled it to 1400 K in 9 ps and then to 100 K, and relaxed it. r²SCAN in our DFT code at 500 eV (PAW, Γ point, dipole correction) then relaxed it for up to 12 steps, towards 0.12 eV/Å. Atoms tagged 0 stayed where the potentials put them, and those tagged 2 moved as one body. The undoped stacks' and crystalline oxides' values were calculated beforehand in our DFT code, with the same PAW files. A threshold shift is the vacuum step of a blank, which is the same stack with a layer of HfO₂, less this stack's. The learned potential is poor for open 4f shells, so it melted Y in place of Dy, and only the DFT relaxation tells the two apart. There Dy is trivalent, with its 4f electrons held in the core, so their levels are left out of the gap.", "check_against_measurements": "This method missed its check: for six elements, differences between mean shifts were 0.32 V off, where 0.25 was allowed and predicting no change gives 0.44. That supports a large change's direction, and not its size. The other quantities are unchecked. Measured with Dy alone, in other stacks: about −0.25 V from a 1 nm cap, of which an unknown share reached the interface (Van Elshocht et al., Journal of Vacuum Science and Technology B 27, 209, 2009).", "limits": "There is no silicon channel, gate metal or fixed charge, and the layer was put at the interface by hand. The potentials have no explicit long-range electrostatics. PET-MAD's energies favour large dipoles more than r²SCAN's do, so it probably exaggerates differences between layers. The slab's free faces can set its gap. The melt's height is fixed by an assumed volume for each oxide, which the added thickness mostly repeats.", "note": "This is one small glass. Its step scatters from glass to glass by 0.6 to 1.2 V, depending on the layer, so only the mean of many is a prediction. A state's shares are as our DFT code divides it among the atoms, and another division would give other shares.", "caution": "Some of these results are doubtful; see the notes after them.", "zero_of_the_shifts": "The blank only adds HfO₂ to HfO₂, which should shift nothing, yet its vacuum step lies 0.26 ± 0.05 V from that of the stack with no layer, for an unknown cause. So the zero of these shifts is unsure by about that much, and those from the blank were mostly more negative than the measured ones.", "threshold_shift_of_all_cells_V": {"mean": -0.479, "standard_error": 0.073, "cells": 128, "mean_from_the_stack_with_no_layer": -0.215}, "r2SCAN": {"vacuum_step_hafnia_less_silica_eV": -1.452, "slab_gap_eV": 3.904, "highest_filled_state_shares": {"Si": 0.02, "O": 0.95, "Hf": 0.01, "Dy": 0.01, "La": 0.01}, "lowest_empty_state_shares": {"Si": 0.0, "O": 0.39, "Hf": 0.35, "Dy": 0.0, "La": 0.26}, "threshold_shift_V": -0.056, "largest_force_left_eV_per_angstrom": 0.088, "dopants": {"Dy": {"effective_coordination_number": 5.16, "oxygen_bond_angstrom": 2.265, "share_of_its_oxygens_on_Si": 0.52, "share_of_its_oxygens_on_Hf": 0.7}, "La": {"effective_coordination_number": 5.82, "oxygen_bond_angstrom": 2.455, "share_of_its_oxygens_on_Si": 0.31, "share_of_its_oxygens_on_Hf": 0.88}}, "Si_O_Si_bridges": 40, "oxygens_on_one_Si": 17, "O_O_bonds": 0}, "structure_from_the_learned_potentials": {"cell_angstrom": [10.5, 10.5, 30.0], "elements": "Si O O O O O O Si O Si O O Si O Si Si O O O O O O O Si O Si Si Si O Si O O Si O Si O O O Si Si O O O O O O Si Si O O O O O O Si Si O O O O O Si Si O O O O Si O Si O Si O Hf Hf O Hf Hf Hf O O Hf Hf O O Hf Hf O Hf O O O O O O O Hf O Hf Hf O O O Hf O O O O O O Hf O O Hf O O O Hf O O O Hf O O O Hf O Hf O O O O O O O Hf Hf O Hf Hf O O O O O O Dy Dy La O O O O O Dy O La O La Dy O O La O", "tags": "00010101010100010110011010101001110000010110100111100011001011001011111012222121222122121121212221111221221122111111122222211221112121211221211111111111111111111111", "positions_angstrom": [[4.192, 7.309, 6.552], [10.113, 2.678, 7.228], [5.676, 0.878, 5.43], [0.195, 5.336, 18.251], [7.445, 2.252, 6.936], [0.195, 8.268, 15.859], [2.158, 2.069, 6.707], [1.769, 8.188, 15.547], [2.629, 6.923, 6.325], [2.862, 3.993, 11.818], [1.363, 6.406, 8.653], [2.466, 5.091, 10.698], [7.486, 5.762, 8.887], [6.693, 7.176, 8.774], [5.198, 10.013, 6.249], [8.171, 0.335, 10.076], [8.448, 8.192, 6.686], [7.836, 5.257, 10.349], [0.392, 9.745, 13.047], [10.499, 6.681, 6.285], [5.989, 3.708, 5.563], [3.948, 0.238, 11.244], [6.632, 1.221, 19.6], [3.377, 1.341, 7.503], [9.172, 0.288, 11.332], [1.363, 6.176, 7.025], [9.156, 1.642, 17.082], [5.959, 2.256, 6.313], [5.574, 9.785, 12.915], [1.162, 3.162, 7.389], [6.44, 9.789, 7.271], [9.166, 4.452, 12.354], [1.355, 4.936, 9.541], [5.852, 2.079, 15.426], [8.837, 1.728, 7.533], [5.156, 6.067, 6.193], [8.263, 9.516, 9.089], [6.666, 4.734, 7.933], [5.213, 7.354, 9.39], [8.041, 4.875, 13.416], [4.788, 8.552, 5.646], [6.453, 4.783, 15.825], [5.061, 6.135, 10.516], [4.737, 2.256, 7.413], [6.628, 0.372, 10.648], [1.644, 3.34, 8.944], [6.424, 5.077, 6.339], [6.924, 3.264, 15.536], [7.858, 3.467, 14.225], [2.986, 2.533, 11.256], [1.165, 4.85, 15.629], [8.926, 6.031, 8.203], [8.643, 1.626, 9.141], [3.774, 10.405, 6.919], [5.404, 9.979, 11.316], [9.295, 5.466, 11.081], [4.245, 7.67, 8.15], [7.83, 5.786, 5.838], [1.9, 4.167, 13.112], [1.404, 4.589, 6.702], [0.044, 1.859, 13.059], [0.08, 0.508, 12.143], [8.938, 6.659, 6.693], [8.978, 0.225, 6.921], [10.28, 0.386, 16.671], [2.813, 1.052, 9.0], [10.4, 4.77, 10.149], [2.731, 1.076, 10.594], [1.259, 0.618, 11.006], [5.203, 5.795, 12.115], [6.693, 5.47, 12.709], [8.029, 9.513, 7.479], [7.802, 9.594, 20.876], [9.447, 1.422, 24.143], [4.199, 9.256, 23.042], [0.701, 7.816, 24.566], [5.948, 1.42, 24.143], [2.092, 5.248, 17.473], [9.447, 6.672, 24.142], [10.176, 2.735, 16.224], [2.449, 8.139, 22.749], [7.697, 9.258, 23.045], [2.449, 6.668, 24.139], [4.614, 6.826, 13.205], [0.695, 5.376, 24.509], [0.698, 4.005, 23.04], [7.8, 7.554, 18.977], [7.693, 5.378, 24.515], [2.434, 2.991, 20.257], [0.644, 9.531, 20.839], [7.699, 2.57, 24.569], [1.323, 1.352, 19.82], [5.949, 2.891, 22.754], [4.114, 9.146, 20.971], [7.7, 7.82, 24.57], [4.198, 7.817, 24.568], [7.697, 4.008, 23.043], [2.545, 7.268, 16.663], [4.186, 8.954, 17.107], [5.854, 2.922, 20.28], [8.21, 7.506, 16.937], [2.448, 2.888, 22.748], [4.196, 2.567, 24.568], [9.031, 9.287, 16.424], [7.693, 0.129, 24.518], [9.436, 0.169, 22.558], [8.402, 8.964, 14.551], [6.032, 7.841, 19.899], [0.701, 2.567, 24.567], [2.444, 0.164, 22.557], [2.486, 10.318, 20.364], [7.222, 5.612, 18.455], [3.738, 5.844, 18.761], [5.363, 5.351, 17.482], [8.613, 6.069, 14.354], [2.771, 9.632, 18.531], [4.168, 0.815, 16.889], [0.699, 9.255, 23.041], [9.447, 8.143, 22.754], [5.944, 0.168, 22.558], [0.695, 0.126, 24.51], [4.198, 4.006, 23.041], [2.445, 5.414, 22.556], [9.079, 9.279, 18.633], [5.679, 9.831, 18.293], [5.948, 6.669, 24.142], [5.942, 5.417, 22.556], [5.901, 9.917, 20.292], [2.671, 9.55, 15.622], [0.841, 3.987, 20.931], [4.199, 0.126, 24.513], [9.043, 6.852, 20.188], [5.949, 8.142, 22.754], [5.365, 9.529, 15.572], [9.436, 5.418, 22.557], [0.826, 2.953, 14.483], [9.507, 0.023, 20.081], [9.448, 2.893, 22.754], [2.448, 1.419, 24.141], [6.013, 1.277, 17.501], [4.198, 5.375, 24.512], [4.203, 4.051, 20.905], [5.517, 3.235, 18.342], [2.36, 1.899, 14.954], [4.314, 4.443, 12.423], [7.524, 3.826, 20.877], [3.032, 5.633, 14.416], [4.312, 0.555, 14.542], [9.128, 5.286, 16.605], [9.591, 6.933, 11.593], [2.348, 3.416, 18.348], [1.782, 7.403, 14.124], [5.232, 8.649, 10.384], [5.297, 7.251, 16.826], [9.435, 4.841, 20.192], [7.848, 2.901, 16.876], [4.342, 6.592, 20.775], [3.957, 1.427, 20.364], [1.903, 1.198, 17.242], [10.08, 7.885, 13.473], [9.353, 1.621, 18.741], [7.849, 0.525, 16.782], [6.437, 7.841, 14.549], [3.771, 4.824, 16.278]]}, "structure_after_r2SCAN": {"cell_angstrom": [10.5, 10.5, 30.0], "elements": "Si O O O O O O Si O Si O O Si O Si Si O O O O O O O Si O Si Si Si O Si O O Si O Si O O O Si Si O O O O O O Si Si O O O O O O Si Si O O O O O Si Si O O O O Si O Si O Si O Hf Hf O Hf Hf Hf O O Hf Hf O O Hf Hf O Hf O O O O O O O Hf O Hf Hf O O O Hf O O O O O O Hf O O Hf O O O Hf O O O Hf O O O Hf O Hf O O O O O O O Hf Hf O Hf Hf O O O O O O Dy Dy La O O O O O Dy O La O La Dy O O La O", "tags": "00010101010100010110011010101001110000010110100111100011001011001011111012222121222122121121212221111221221122111111122222211221112121211221211111111111111111111111", "positions_angstrom": [[4.192, 7.309, 6.552], [10.113, 2.678, 7.228], [5.676, 0.878, 5.43], [0.044, 5.195, 18.197], [7.445, 2.252, 6.936], [0.102, 8.155, 15.825], [2.158, 2.069, 6.707], [1.664, 8.061, 15.465], [2.629, 6.923, 6.325], [2.802, 3.956, 11.807], [1.363, 6.406, 8.653], [2.418, 5.086, 10.716], [7.486, 5.762, 8.887], [6.693, 7.176, 8.774], [5.198, 10.013, 6.249], [8.147, 0.336, 10.064], [8.448, 8.192, 6.686], [7.805, 5.197, 10.326], [0.35, 9.701, 13.038], [10.499, 6.681, 6.285], [5.989, 3.708, 5.563], [3.926, 0.226, 11.247], [6.324, 1.016, 19.561], [3.377, 1.341, 7.503], [9.136, 0.23, 11.319], [1.363, 6.176, 7.025], [9.025, 1.509, 17.035], [5.959, 2.256, 6.313], [5.552, 9.751, 12.883], [1.162, 3.162, 7.389], [6.44, 9.789, 7.271], [9.127, 4.383, 12.312], [1.338, 4.93, 9.531], [5.741, 1.937, 15.312], [8.837, 1.728, 7.533], [5.156, 6.067, 6.193], [8.263, 9.516, 9.089], [6.666, 4.734, 7.933], [5.213, 7.354, 9.39], [7.978, 4.786, 13.353], [4.788, 8.552, 5.646], [6.286, 4.637, 15.715], [5.03, 6.126, 10.498], [4.737, 2.256, 7.413], [6.602, 0.382, 10.622], [1.644, 3.34, 8.944], [6.424, 5.077, 6.339], [6.803, 3.13, 15.426], [7.767, 3.372, 14.142], [2.914, 2.499, 11.249], [1.028, 4.731, 15.572], [8.926, 6.031, 8.203], [8.643, 1.626, 9.141], [3.774, 10.405, 6.919], [5.391, 9.978, 11.297], [9.263, 5.403, 11.047], [4.245, 7.67, 8.15], [7.83, 5.786, 5.838], [1.851, 4.109, 13.107], [1.404, 4.589, 6.702], [-0.008, 1.823, 12.98], [0.048, 0.452, 12.111], [8.938, 6.659, 6.693], [8.978, 0.225, 6.921], [10.175, 0.24, 16.766], [2.813, 1.052, 9.0], [10.376, 4.734, 10.113], [2.698, 1.039, 10.59], [1.235, 0.541, 10.98], [5.141, 5.751, 12.088], [6.637, 5.419, 12.666], [8.029, 9.513, 7.479], [7.512, 9.366, 20.757], [9.12, 1.187, 24.03], [3.873, 9.02, 22.929], [0.374, 7.581, 24.454], [5.621, 1.185, 24.031], [1.926, 5.064, 17.409], [9.12, 6.436, 24.029], [10.064, 2.559, 16.152], [2.122, 7.904, 22.637], [7.37, 9.023, 22.933], [2.122, 6.433, 24.026], [4.544, 6.764, 13.19], [0.368, 5.141, 24.396], [0.372, 3.77, 22.928], [7.564, 7.419, 18.867], [7.366, 5.143, 24.403], [2.086, 2.752, 20.187], [0.359, 9.3, 20.74], [7.372, 2.335, 24.456], [1.005, 1.103, 19.69], [5.622, 2.656, 22.641], [3.821, 8.916, 20.865], [7.373, 7.584, 24.457], [3.871, 7.582, 24.455], [7.37, 3.773, 22.931], [2.459, 7.084, 16.516], [4.082, 8.773, 17.012], [5.543, 2.713, 20.2], [8.033, 7.395, 16.828], [2.122, 2.653, 22.636], [3.869, 2.332, 24.455], [8.937, 9.154, 16.372], [7.367, -0.106, 24.405], [9.11, -0.066, 22.446], [8.332, 8.861, 14.494], [5.751, 7.594, 19.782], [0.374, 2.332, 24.454], [2.117, -0.071, 22.444], [2.198, 10.084, 20.239], [7.138, 5.426, 18.34], [3.569, 5.668, 18.659], [5.218, 5.148, 17.4], [8.547, 5.964, 14.311], [2.629, 9.45, 18.419], [4.105, 0.65, 16.817], [0.372, 9.02, 22.928], [9.12, 7.908, 22.641], [5.617, -0.067, 22.445], [0.368, -0.109, 24.398], [3.871, 3.771, 22.928], [2.118, 5.179, 22.444], [8.849, 9.137, 18.562], [5.621, 9.611, 18.168], [5.622, 6.433, 24.03], [5.616, 5.182, 22.443], [5.621, 9.68, 20.18], [2.563, 9.42, 15.55], [0.479, 3.735, 20.828], [3.872, -0.11, 24.401], [8.814, 6.719, 20.07], [5.622, 7.906, 22.642], [5.226, 9.34, 15.481], [9.109, 5.183, 22.444], [0.75, 2.872, 14.437], [9.259, -0.132, 20.005], [9.121, 2.657, 22.641], [2.122, 1.184, 24.028], [5.924, 1.115, 17.42], [3.871, 5.14, 24.4], [3.866, 3.82, 20.798], [5.366, 3.077, 18.257], [2.262, 1.783, 14.88], [4.263, 4.396, 12.393], [7.2, 3.638, 20.783], [2.962, 5.569, 14.406], [4.236, 0.409, 14.445], [8.992, 5.142, 16.541], [9.544, 6.875, 11.544], [2.126, 3.235, 18.293], [1.656, 7.294, 14.035], [5.227, 8.653, 10.364], [5.176, 7.057, 16.758], [9.101, 4.683, 20.074], [7.714, 2.774, 16.773], [4.053, 6.379, 20.696], [3.617, 1.205, 20.263], [1.827, 1.042, 17.133], [10.001, 7.835, 13.407], [9.041, 1.511, 18.706], [7.744, 0.397, 16.649], [6.403, 7.654, 14.558], [3.628, 4.611, 16.23]]}, "notes_on_the_results": {"known_limit": "Where our DFT code holds a lanthanide's 4f shell in the core, it uses pslibrary's PAW files with an added f projector. That projector was set by agreement with VASP, so a repeat in VASP isn't wholly independent. "}, "run_times": ["melt and quench of 2 cells with the learned potential PET-MAD, 64 runs (164 atoms): 2,774 to 5,912 s each on 4 vCPUs (AMD EPYC, Intel Xeon).", "r²SCAN relaxation in our DFT code, 128 runs (164 atoms): 111 to 2,070 s each on 16 vCPUs (AMD EPYC, Intel Xeon).", "HSE06 single point in our DFT code, 4 runs (164 atoms): 469 to 1,177 s each on 16 vCPUs (AMD EPYC, Intel Xeon)."]}